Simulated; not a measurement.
{"material": "amorphous Si₀.₆Pr₀.₄O₁.₈ on SiGe₃", "family": "amorphous insulators on silicon, germanium and other cubic channels", "design": {"channel": "SiGe3", "host": "Si", "guest": "Pr", "share": 0.4, "nitrogen": 0}, "what": "one cell of amorphous Si₀.₆Pr₀.₄O₁.₈", "formula": "Pr16O72Si24", "method": "Quenched from the melt with the learned potential PET-MAD, which also gave the vibrations, and relaxed with its cell in r²SCAN (our DFT code). The gap with vibrations is from one snapshot, so its difference from the gap at rest is noisy. A gap is at Γ. It passes over one filled level for every 20 anions, and up to as many empty ones that are spread over fewer than ten atoms. The optical permittivity is from r²SCAN in VASP.", "check_against_measurements": {"summary": "This method failed its check, against internal photoemission from one group on 12 channels and photoemission from seven groups on silicon. Between channels, a change in the insulator's conduction edge over the channel's valence edge was 0.68 eV off (root mean square), where 0.5 was allowed and predicting no change gives 0.70. A change of insulator was 0.69 eV off for electrons, against 0.64, and 0.87 for holes, against 0.92. Without silica, both were about twice as far off as predicting no change. Against internal photoemission, the conduction edges of insulators other than silica lay 0.5 eV too low on silicon, on average, and 0.5 eV too high on germanium. Barriers for holes were 0.7 eV too high on average, and Al₂O₃'s and HfO₂'s on silicon 0.9 to 2.3 eV too high. Nine of the alloy channels weren't compared, SiGe among them. The channel's gap, which the barrier for electrons subtracts, is unchecked, as are the density, the permittivity and the bonds.", "properties": {}}, "known_limit": "Where our DFT code holds a lanthanide's 4f shell in the core, it uses pslibrary's PAW files with an added f projector. That projector was set by agreement with VASP, so a repeat in VASP isn't wholly independent.", "caveats": ["The learned potential treated Pr as La. DFT has Pr with its 4f shell in the core, so the edges leave out any 4f levels.", "By our own rule, a cell is partly crystallised if its cations' strongest Bragg peak is over half a perfect crystal's. Glassy ones have 0.15 to 0.4 of it, and some lie between.", "The hybrid's gaps of these glasses can miss those of real films by about 2 eV either way. Silica's is 9.9 eV against a measured 8.9 (Afanas'ev and Stesmans, 2000)."], "quench_ps": 13.8, "partly_crystallised": false, "density_g_cm3": 4.23, "optical_permittivity_zz": 3.005, "gap_ev": {"r2scan": 4.746, "hse06": 5.798, "dielectric_dependent_pbe0": 7.324, "dielectric_dependent_pbe0_with_vibrations": 7.168}, "cations": {"Pr": {"anions_around": 6.938, "median_bond_angstrom": 2.5}, "Si": {"anions_around": 4.0, "median_bond_angstrom": 1.626}}, "largest_force_left_ev_angstrom": 0.035, "structure_from_learned_potential": {"lattice_angstrom": [[11.816, 0.0, 0.0], [0.0, 11.816, 0.0], [0.0, 0.0, 11.816]], "sites_fractional": [["O", 0.7023, 0.6106, 0.3527], ["O", 0.1706, 0.5432, 0.251], ["O", 0.3725, 0.093, 0.4947], ["Si", 0.938, 0.4705, 0.5889], ["O", 0.4497, 0.0426, 0.0177], ["Si", 0.0287, 0.2406, 0.5165], ["Si", 0.2623, 0.5585, 0.151], ["O", 0.8245, 0.9602, 0.5269], ["Si", 0.9046, 0.5942, 0.0242], ["O", 0.1595, 0.3583, 0.9467], ["O", 0.4975, 0.7896, 0.2813], ["O", 0.3806, 0.8101, 0.8918], ["O", 0.9322, 0.6185, 0.3227], ["O", 0.5372, 0.3123, 0.7865], ["O", 0.2822, 0.1734, 0.9512], ["Si", 0.4456, 0.7761, 0.5902], ["Pr", 0.7087, 0.3983, 0.8444], ["Si", 0.8245, 0.6186, 0.4068], ["O", 0.9625, 0.7052, 0.7573], ["Si", 0.3669, 0.1423, 0.0561], ["O", 0.2675, 0.4759, 0.5152], ["Pr", 0.7304, 0.7107, 0.7078], ["Pr", 0.1512, 0.717, 0.6447], ["Si", 0.3939, 0.5256, 0.5197], ["O", 0.0527, 0.5403, 0.6014], ["O", 0.8136, 0.7314, 0.4957], ["O", 0.1234, 0.776, 0.476], ["O", 0.3364, 0.6712, 0.1564], ["Pr", 0.0531, 0.8643, 0.9542], ["O", 0.8872, 0.8589, 0.3351], ["O", 0.8694, 0.5016, 0.7075], ["O", 0.7612, 0.8307, 0.1498], ["Pr", 0.0977, 0.7529, 0.3004], ["O", 0.3944, 0.6633, 0.5293], ["O", 0.8863, 0.969, 0.9238], ["O", 0.0884, 0.0751, 0.2078], ["Si", 0.7633, 0.915, 0.8912], ["O", 0.4473, 0.4883, 0.4006], ["Pr", 0.4444, 0.6126, 0.8342], ["O", 0.1639, 0.2686, 0.5106], ["O", 0.8533, 0.5053, 0.4878], ["Pr", 0.5319, 0.105, 0.8365], ["O", 0.1341, 0.3011, 0.2013], ["O", 0.673, 0.8826, 0.385], ["O", 0.5416, 0.7429, 0.6786], ["Si", 0.1019, 0.4778, 0.9736], ["Si", 0.2007, 0.0013, 0.1735], ["Pr", 0.2823, 0.3469, 0.349], ["Pr", 0.4071, 0.8536, 0.1038], ["O", 0.8542, 0.5619, 0.8993], ["O", 0.7585, 0.9011, 0.7558], ["O", 0.437, 0.2601, 0.0697], ["Si", 0.3195, 0.8844, 0.794], ["O", 0.066, 0.1734, 0.0109], ["Si", 0.4549, 0.3947, 0.0793], ["Si", 0.9468, 0.5783, 0.7974], ["O", 0.2707, 0.5783, 0.7463], ["O", 0.3508, 0.2747, 0.6753], ["O", 0.7653, 0.21, 0.539], ["O", 0.2971, 0.1037, 0.1673], ["O", 0.0189, 0.1206, 0.5789], ["O", 0.0596, 0.5136, 0.845], ["O", 0.7733, 0.3825, 0.2607], ["O", 0.4846, 0.8641, 0.4956], ["Si", 0.4726, 0.3363, 0.6686], ["Pr", 0.9701, 0.4208, 0.2664], ["O", 0.777, 0.2073, 0.8341], ["O", 0.6702, 0.0012, 0.9401], ["O", 0.236, 0.9006, 0.2562], ["O", 0.3536, 0.4493, 0.1617], ["O", 0.967, 0.2629, 0.3969], ["Si", 0.7975, 0.8626, 0.4409], ["O", 0.1813, 0.878, 0.793], ["Pr", 0.8415, 0.0832, 0.6801], ["O", 0.9989, 0.6871, 0.0095], ["Si", 0.7129, 0.7364, 0.0646], ["O", 0.9295, 0.236, 0.1684], ["O", 0.4222, 0.2267, 0.3246], ["Si", 0.159, 0.2218, 0.9188], ["O", 0.5699, 0.4115, 0.1589], ["O", 0.6223, 0.098, 0.6623], ["O", 0.9895, 0.8651, 0.1489], ["O", 0.7468, 0.7821, 0.9358], ["Si", 0.5361, 0.884, 0.3696], ["O", 0.9854, 0.4793, 0.0555], ["O", 0.6795, 0.2066, 0.1725], ["Pr", 0.1948, 0.4096, 0.6892], ["O", 0.5942, 0.1307, 0.4341], ["Si", 0.693, 0.3421, 0.1575], ["O", 0.2003, 0.5543, 0.0263], ["O", 0.5811, 0.7114, 0.0751], ["O", 0.8341, 0.0293, 0.1971], ["O", 0.3396, 0.8245, 0.6648], ["O", 0.7906, 0.6211, 0.0939], ["Si", 0.4592, 0.1158, 0.3919], ["Pr", 0.539, 0.5988, 0.2611], ["Si", 0.6326, 0.1829, 0.5565], ["Pr", 0.2404, 0.1039, 0.6296], ["O", 0.4824, 0.9998, 0.3161], ["Pr", 0.7933, 0.1675, 0.3347], ["O", 0.4538, 0.4726, 0.6372], ["O", 0.7457, 0.3577, 0.0313], ["O", 0.4663, 0.4659, 0.9669], ["O", 0.5544, 0.2951, 0.5674], ["O", 0.1356, 0.2071, 0.7872], ["Si", 0.8697, 0.8992, 0.2022], ["Pr", 0.81, 0.147, 0.0206], ["O", 0.6352, 0.5731, 0.7961], ["O", 0.9723, 0.3387, 0.6025], ["Si", 0.0594, 0.1978, 0.152], ["O", 0.2055, 0.9432, 0.0479], ["O", 0.3654, 0.0118, 0.773]]}, "structure_after_r2scan": {"lattice_angstrom": [[11.58, -0.01, 0.112], [-0.01, 11.618, 0.334], [0.112, 0.334, 11.918]], "sites_fractional": [["O", 0.705, 0.6008, 0.3467], ["O", 0.1737, 0.5339, 0.2414], ["O", 0.3583, 0.1314, 0.4546], ["Si", 0.9217, 0.4585, 0.6014], ["O", 0.4524, 0.0364, 0.0073], ["Si", 0.0218, 0.2333, 0.5187], ["Si", 0.2677, 0.551, 0.1396], ["O", 0.7987, 0.9193, 0.5746], ["Si", 0.9114, 0.5969, 0.0222], ["O", 0.1586, 0.3625, 0.9267], ["O", 0.4962, 0.7904, 0.2863], ["O", 0.3855, 0.8021, 0.8863], ["O", 0.9426, 0.6085, 0.3403], ["O", 0.5274, 0.3075, 0.7769], ["O", 0.2907, 0.1814, 0.9477], ["Si", 0.4203, 0.7827, 0.58], ["Pr", 0.6818, 0.4088, 0.8531], ["Si", 0.8222, 0.6095, 0.4114], ["O", 0.9239, 0.6974, 0.7389], ["Si", 0.3784, 0.1424, 0.0478], ["O", 0.2534, 0.4754, 0.5098], ["Pr", 0.7204, 0.747, 0.695], ["Pr", 0.1288, 0.7126, 0.6643], ["Si", 0.3803, 0.5296, 0.5131], ["O", 0.0367, 0.5334, 0.6095], ["O", 0.8065, 0.7265, 0.4871], ["O", 0.123, 0.7747, 0.4902], ["O", 0.3437, 0.6646, 0.1501], ["Pr", 0.0494, 0.8811, 0.9764], ["O", 0.8757, 0.9188, 0.3608], ["O", 0.858, 0.4728, 0.7264], ["O", 0.7714, 0.8159, 0.2011], ["Pr", 0.1265, 0.7335, 0.3178], ["O", 0.3776, 0.6694, 0.5176], ["O", 0.8936, 0.9914, 0.8954], ["O", 0.0984, 0.0676, 0.213], ["Si", 0.766, 0.9296, 0.9157], ["O", 0.4354, 0.4903, 0.396], ["Pr", 0.4379, 0.6145, 0.8178], ["O", 0.1583, 0.2667, 0.5159], ["O", 0.8325, 0.4997, 0.5065], ["Pr", 0.555, 0.0971, 0.8339], ["O", 0.1465, 0.2968, 0.202], ["O", 0.6572, 0.8891, 0.4059], ["O", 0.5244, 0.7497, 0.6601], ["Si", 0.1068, 0.4841, 0.9609], ["Si", 0.2146, 0.996, 0.1793], ["Pr", 0.2873, 0.3347, 0.3542], ["Pr", 0.4201, 0.8495, 0.1007], ["O", 0.8427, 0.5618, 0.9106], ["O", 0.7107, 0.9172, 0.7936], ["O", 0.4601, 0.2564, 0.0526], ["Si", 0.3129, 0.8815, 0.7957], ["O", 0.0724, 0.1721, 0.0139], ["Si", 0.4679, 0.392, 0.0738], ["Si", 0.9232, 0.5712, 0.7975], ["O", 0.2632, 0.5728, 0.7378], ["O", 0.3474, 0.273, 0.6553], ["O", 0.7721, 0.1945, 0.5235], ["O", 0.3087, 0.1038, 0.1627], ["O", 0.0136, 0.107, 0.5814], ["O", 0.0518, 0.5276, 0.8391], ["O", 0.7808, 0.3754, 0.2594], ["O", 0.4459, 0.8829, 0.485], ["Si", 0.4719, 0.3353, 0.6558], ["Pr", 0.9785, 0.4205, 0.2607], ["O", 0.7463, 0.2015, 0.83], ["O", 0.6826, 0.0118, 0.9828], ["O", 0.2554, 0.892, 0.2617], ["O", 0.3586, 0.4401, 0.1491], ["O", 0.9707, 0.2603, 0.3954], ["Si", 0.7845, 0.8653, 0.4562], ["O", 0.1723, 0.8708, 0.8136], ["Pr", 0.8314, 0.0814, 0.6857], ["O", 0.007, 0.6915, 0.9929], ["Si", 0.7347, 0.7414, 0.0975], ["O", 0.9387, 0.2358, 0.1708], ["O", 0.4455, 0.2484, 0.2871], ["Si", 0.1636, 0.2219, 0.914], ["O", 0.5786, 0.4144, 0.1563], ["O", 0.6151, 0.0926, 0.6476], ["O", 0.0018, 0.8406, 0.1862], ["O", 0.7883, 0.8041, 0.9804], ["Si", 0.5222, 0.8907, 0.3681], ["O", 0.9948, 0.4795, 0.0523], ["O", 0.6885, 0.2012, 0.172], ["Pr", 0.183, 0.4021, 0.6844], ["O", 0.5955, 0.1384, 0.42], ["Si", 0.7015, 0.3402, 0.1573], ["O", 0.2118, 0.553, 0.0131], ["O", 0.5991, 0.7204, 0.0905], ["O", 0.8597, 0.0233, 0.1664], ["O", 0.3165, 0.8237, 0.6655], ["O", 0.8108, 0.62, 0.1125], ["Si", 0.4651, 0.1338, 0.3632], ["Pr", 0.5402, 0.5944, 0.2596], ["Si", 0.6338, 0.182, 0.5414], ["Pr", 0.2462, 0.104, 0.6197], ["O", 0.4853, 0.011, 0.3015], ["Pr", 0.8075, 0.156, 0.3232], ["O", 0.4504, 0.4754, 0.6259], ["O", 0.7543, 0.3596, 0.0299], ["O", 0.4903, 0.4669, 0.9587], ["O", 0.5618, 0.3, 0.5575], ["O", 0.1379, 0.2016, 0.7859], ["Si", 0.8822, 0.8987, 0.2233], ["Pr", 0.821, 0.1601, 0.0157], ["O", 0.6357, 0.5899, 0.7866], ["O", 0.9605, 0.3242, 0.6063], ["Si", 0.0704, 0.1948, 0.1544], ["O", 0.2151, 0.9394, 0.057], ["O", 0.3628, 0.01, 0.7667]]}, "run_times": ["r²SCAN and HSE06 on the channel's crystal in our DFT code (8 atoms): 227 s on 16 vCPUs (AMD EPYC).", "melt, quench and vibrations of the glass with PET-MAD, 6 runs (112 atoms): 1,250 to 3,687 s each on 4 vCPUs (AMD EPYC, Intel Xeon).", "r²SCAN relaxation of the glass in our DFT code, 6 runs (112 atoms): 266 to 708 s each on 16 vCPUs (Intel Xeon).", "levels of the glass in our DFT code, once with HSE06 and twice with dielectric-dependent PBE0, 6 runs (112 atoms): 241 to 460 s each on 16 vCPUs (AMD EPYC, Intel Xeon).", "melt and quench of the insulator on the channel with PET-MAD, 10 runs (230 atoms): 433 to 1,594 s each on 16 vCPUs (AMD EPYC, Intel Xeon).", "r²SCAN relaxation of the stack in our DFT code, 10 runs (230 atoms): 248 to 857 s each on 16 vCPUs (AMD EPYC, Intel Xeon)."]}